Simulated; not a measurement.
{"formula": "Cu3MgFe2O8", "space_group": "R-3m", "property": "Raman spectrum", "method": {"name": "harmonic modes at Γ, from force constants by displacements in r²SCAN+U", "program": "The DFT code, with our own scripts for the modes and their symmetries", "known_error": "In our tests on 8 metals, half of 23 measured Raman lines were met within 2.1%, but three were 13 to 15% off."}, "notes": ["Only a few kinds of bond are examined in naming a mode's motion, so it may also stretch others.", "The lines' areas aren't calculated.", "Scattering by magnons is left out.", "The k-points can move a metal's low modes far: in our tests a denser mesh raised one by half in one metal, and made a large imaginary one real in another.", "The remaining notes are on the crystal's structure and ground state.", "r²SCAN binds monovalent Cu in oxides too weakly against divalent Cu and the metal, by about 0.1 eV for each Cu atom in our test against measurement. So it makes Cu₂O unstable against CuO and Cu, though the real one is stable.", "r²SCAN+U can choose the wrong magnetic order, or give one to a crystal that really has none."], "caution": "Some of these results are doubtful; see the notes after them.", "values": {"lines_allowed_by_symmetry": 9, "strongest_line_cm-1": null, "strongest_line_percent_of_area": null, "strongest_line_efficiency_1e-9_per_cm_per_sr": null, "total_efficiency_1e-9_per_cm_per_sr": null, "lines": [{"frequency_cm-1": 146, "symmetry": "Eg", "kinetic_energy_and_motion": "O 51%, Fe 49%"}, {"frequency_cm-1": 193, "symmetry": "A1g", "kinetic_energy_and_motion": "Fe 73%, O 27%"}, {"frequency_cm-1": 243, "symmetry": "Eg", "kinetic_energy_and_motion": "O 83%, Fe 17%; stretches Cu–O"}, {"frequency_cm-1": 303, "symmetry": "Eg", "kinetic_energy_and_motion": "O 92%"}, {"frequency_cm-1": 436, "symmetry": "Eg", "kinetic_energy_and_motion": "O 87%"}, {"frequency_cm-1": 464, "symmetry": "A1g", "kinetic_energy_and_motion": "O 81%, Fe 19%"}, {"frequency_cm-1": 538, "symmetry": "Eg", "kinetic_energy_and_motion": "O 87%; stretches Fe–O"}, {"frequency_cm-1": 544, "symmetry": "A1g", "kinetic_energy_and_motion": "O 91%; stretches Fe–O"}, {"frequency_cm-1": 661, "symmetry": "A1g", "kinetic_energy_and_motion": "O 100%; stretches Fe–O and Cu–O"}], "optical_modes_by_where_symmetry_allows_them": {"Raman": "4A1g + 5Eg", "infrared": "6A2u + 8Eu", "neither Raman nor infrared": "2A1u + A2g"}}, "structure": {"cell": {"a": 5.864, "c": 14.327}, "sites": [["Cu", "9d", 0.5, 0, 0.5], ["Mg", "3a", 0, 0, 0], ["Fe", "6c", 0, 0, 0.3794], ["O", "6c", 0, 0, 0.2479], ["O", "18h", 0.158, 0.842, 0.089]], "relaxed_in": "r²SCAN+U (U = 2.5 eV on Fe)", "starting_structure": "a calculated one, made by putting other elements into a structure from the Materials Project or the Crystallography Open Database and relaxing it with the learned potential PET-OMat"}, "ground_state": {"method": "r²SCAN+U", "program": "dft", "energy_above_hull_meV_per_atom": 21, "magnetic_order": "ferrimagnetic"}, "notes_on_the_results": {"notes": ["In r²SCAN+U the crystal has no gap, so any laser would be in resonance.", "A separate calculation of its harmonic spectrum, by frozen waves, found no imaginary mode at its own wavevectors.", "The remaining notes are on the crystal's structure and ground state.", "The crystal comes out as a metal with its U, which suits insulators: a U favours moments, and an order of charges or orbitals that would open a gap can be missed."]}, "run_times": {"this_property": ["r²SCAN+U finite-difference Γ-point phonons with their ground state (14 atoms, 9×9×9 k-mesh, spin-polarised): 26 min on 16 vCPUs (Intel Xeon)."]}}